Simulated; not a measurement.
{"step": "SiH3CH3* → SiH2CH3* + H*", "covered_by": "Cl*, 10 in the cell, or 8.5 a nm²", "face": "CoSi(100)", "about": "Part of a network of reactions for the thermal atomic layer deposition of CoSi on itself. The slab was cut from the crystal at rev-vdW-DF2's lattice (a = 4.419 Å), and is 7.5 Å thick, with its lowest 50% of atoms held and Co and Si outermost. In rev-vdW-DF2 it had the lowest surface energy, by only 1 to 3%, of 29 endings of 6 low-index faces that aren't polar, each in its smallest cell, at chemical potentials midway between those of the film's equilibria with its two neighbouring solids. In rev-vdW-DF2's tests of this slab with Cl, CO and an adatom, a finer k-mesh than the energies' moved an energy of adsorption by up to 0.008 eV (0.5%), a wider cell (where the site was the same) by 0.005 eV (0.3%), and more held layers by 0.01 eV (0.7%), where the percentages are of those energies' mean size. The clean slab has no moment in rev-vdW-DF2, but r²SCAN+rVV10 has a magnetic state that is 20 meV an atom lower, which isn't used.", "method": "Plane-wave PAW DFT in our DFT code. rev-vdW-DF2 made the structures and vibrations, from starts that learned potentials proposed, and r²SCAN+rVV10, optB88-vdW and RPBE are single points on those structures. optB88-vdW is close kin to rev-vdW-DF2, so their agreement shows little. RPBE has no dispersion, so it binds large fragments too weakly, to the slab and to each other. A star marks what is adsorbed. Energies are electronic, with no zero-point energy unless they say so. PET-MAD ran with D3 dispersion. The slab is Co48Si48, with its lowest 48 atoms held, in a cell of 1.17 nm² by 25 Å, with a dipole correction. Its k-mesh is 2×2 shifted for structures and 3×3 for energies, which are extrapolated from a Gaussian smearing of 0.2 eV. Each energy had a search for lower electronic states. rev-vdW-DF2's also tested for a magnet, and the other methods have spin only where it found one. In a bond or a structure the slab's atoms are marked (s) and the layer's (l), and z is from the slab's highest atom under the layer alone. Atoms count as bonded within 1.22 times the sum of their covalent radii plus 0.1 Å, and hollows of different stacking aren't told apart. Wavenumbers are with the slab held still, so by the reduced mass the stretch of a bond to one of its atoms is too low, by up to about half where that atom is much the lighter. The layer is held still too, so the stretch of a heavy atom's bond to one of its light atoms can be several times too low. The layer's copies are spectators, and whatever the equation names is added to them. Every structure has that same count, which stay whole on the slab but are arranged anew, and its energy is taken against the layer alone, as its own search arranged it, which needn't be the lowest way. What is added can squeeze the spectators into the rest of a small cell, which can cost more than on a wide face at this coverage. Only a metal atom that is added, bare or in a complex, may bond to spectators, and not if one of its ligands is their like. Any other bond to one counts as another species, and so as another step. Whether such a layer would form, or last at a process's temperature, isn't tested here. Each reactant and product is at its lowest found, in a cell of its own with the whole layer. But SiH3CH3* was sought by landing the free molecule, so a lower form may lie behind a barrier. A path may pass through such a form, and the values still count from the given one.", "the_layer_alone_in_rev-vdW-DF2": {"copies_by_their_bonds": {"Cl to 1 Co and 1 Si": 8, "Cl to 1 Si": 2}, "it_rebuilds_the_face": "It moves atoms of the slab by up to about 1.1 Å."}, "search": "The learned potential PET-MAD began 18 scans and 40 guesses with the bonds half made, tried tops in 64 further arrangements of the spectators, and refined the lowest. DFT tried 2 of its lowest paths, and a lower one may exist. Moves between sites, of the spectators too, are taken to be faster than the step.", "known_errors": ["Against 15 barriers of small molecules on Ru, Rh, Ir and NiAl, derived from measurements (three are those of functionals that match molecular beams, one of them RPBE), the mean absolute error was 0.41 eV (46% of the mean size) in rev-vdW-DF2, 0.50 (55%) in r²SCAN+rVV10, 0.35 (39%) in optB88-vdW and 0.16 (18%) in RPBE. On average rev-vdW-DF2 put the 7 from the gas 0.56 eV (77%) too low, the 5 splittings on the surface 0.29 eV (31%) too low and the 3 recombinations 0.28 eV (22%) too high. In rev-vdW-DF2, 29 differences between them of over 0.2 eV (0.87 on average) were 58% off, and 86% had the right sign. So rev-vdW-DF2 missed our pass mark (0.2 eV and 25%, with differences under 50% off and 85% right in sign). RPBE met it. Trends between faces are barely tested. No measured case had a halogen, a precursor or a large ligand, or was on Mo or a silicide.", "That check is of clean faces. Among spectators only two values were checked, water's binding among O on Ru and CO's barrier to burning among O on Rh (with 0.44 of a layer, against the measured 0.5), and the mean absolute error was 0.18 eV (20% of the mean size) in rev-vdW-DF2, 0.33 (37%) in r²SCAN+rVV10, 0.18 (21%) in optB88-vdW and 0.27 (30%) in RPBE. These are too few for a pass.", "A lower arrangement may exist. A fragment that is no step's reactant has seldom had such a start.", "Of 161 random states and tops on covered faces, a search twice as long from another seed found one lower by over 0.1 eV for 29 (18%), by 1.12 eV at most, and only a higher one for 25. It found one for 1 of the 2 that had none.", "In 14 random cases with no spin in the narrower cells, VASP's r²SCAN+rVV10 gave the saddles' heights over their two ends within 0.008 eV of this program's on average (1.0% of their mean size), and 0.04 eV at worst."], "outcome": "The top is a saddle that was converged on DFT's forces, with a negative curvature along its mode. DFT relaxations from its two sides gave the structures before and after it. Those could stop at 0.05 eV/Å, so either may be a shelf and no true minimum.", "top_above_the_reactants_eV": {"covered": {"rev-vdW-DF2": 0.95, "r²SCAN+rVV10": 0.89, "optB88-vdW": 1.2, "RPBE": 1.87, "range": "0.98 eV, 80% of their mean size (0.31 eV without RPBE)"}, "clean": {"rev-vdW-DF2": 0.2, "r²SCAN+rVV10": 0.23, "optB88-vdW": 0.23, "RPBE": 0.22}}, "top_above_the_free_molecule_eV": {"covered": {"rev-vdW-DF2": 0.68, "r²SCAN+rVV10": 0.61, "optB88-vdW": 0.83, "RPBE": 2.02, "range": "1.41 eV, 136% of their mean size (0.22 eV without RPBE)", "signs": "agree"}, "clean": {"rev-vdW-DF2": -1.01, "r²SCAN+rVV10": -1.25, "optB88-vdW": -0.88, "RPBE": -0.3}}, "top_above_the_products_eV": {"covered": {"rev-vdW-DF2": 0.7, "r²SCAN+rVV10": 0.84, "optB88-vdW": 0.52, "RPBE": 0.62, "range": "0.32 eV, 48% of their mean size (0.32 eV without RPBE)"}, "clean": {"rev-vdW-DF2": 0.48, "r²SCAN+rVV10": 0.54, "optB88-vdW": 0.41, "RPBE": 0.39}}, "reaction_energy_eV": {"covered": {"rev-vdW-DF2": 0.25, "r²SCAN+rVV10": 0.05, "optB88-vdW": 0.67, "RPBE": 1.25, "range": "1.20 eV, 216% of their mean size (0.62 eV without RPBE)", "signs": "agree"}, "clean": {"rev-vdW-DF2": -0.27, "r²SCAN+rVV10": -0.32, "optB88-vdW": -0.18, "RPBE": -0.16}}, "rise_of_the_top_from_the_clean_face_eV": {"rev-vdW-DF2": 1.69, "r²SCAN+rVV10": 1.86, "optB88-vdW": 1.71, "RPBE": 2.32, "range": "0.63 eV, 33% of their mean size (0.17 eV without RPBE)", "signs": "agree"}, "rates": {"about": "By transition-state theory, at kT/h over the highest in free energy of the top and the two sides, with no tunnelling, diffusion or count of equivalent paths. Where two fragments meet, a constant is per site, and is to be multiplied by both coverages. The adsorbate's atoms vibrate harmonically on a rigid slab, with imaginary modes and those under 50 cm⁻¹ raised to that, which understates the entropy of what is loosely bound. They leave out the layer's own vibrations and the entropy of its arrangements.", "°C": [200, 300, 400], "forward": {"rev-vdW-DF2_zero_point_change_to_the_top_eV": -0.03, "rev-vdW-DF2_prefactor_over_the_top_at_300_°C_per_s": "2.8e+10", "log10_rate_constant_per_s": {"rev-vdW-DF2": [0.7, 2.4, 3.6], "r²SCAN+rVV10": [1.3, 2.9, 4.0], "optB88-vdW": [-1.9, 0.2, 1.7], "RPBE": [-9.1, -5.7, -3.4], "range": [10.4, 8.6, 7.4], "range_without_RPBE": [3.2, 2.7, 2.3]}}, "backward": {"rev-vdW-DF2_zero_point_change_to_the_top_eV": -0.05, "rev-vdW-DF2_prefactor_over_the_top_at_300_°C_per_s": "2.6e+13", "log10_rate_constant_per_s": {"rev-vdW-DF2": [6.4, 7.7, 8.6], "r²SCAN+rVV10": [4.8, 6.4, 7.5], "optB88-vdW": [8.2, 9.2, 9.9], "RPBE": [7.2, 8.3, 9.1], "range": [3.4, 2.8, 2.4], "range_without_RPBE": [3.4, 2.8, 2.4]}}, "from_the_gas": {"about": "Of an ideal gas that is trapped at every collision, and then either leaves or takes this step, on 15 sites a nm². It assumes a free way to where the path begins, which may be a ready hole in the layer, so the real chance may be orders of magnitude lower.", "collisions_per_site_and_s_at_10_Pa": [12000.0, 11000.0, 10000.0], "log10_chance_per_collision_if_the_way_in_is_free": {"rev-vdW-DF2": [-11.5, -10.1, -9.1], "r²SCAN+rVV10": [-10.9, -9.6, -8.7], "optB88-vdW": [-13.1, -11.5, -10.3], "RPBE": [-25.8, -22.0, -19.2], "range": [14.9, 12.4, 10.5], "range_without_RPBE": [2.2, 1.9, 1.6]}}}, "in_rev-vdW-DF2": {"apart": {"SiH3CH3*": "it lies clear of the slab", "SiH2CH3*": "Si to 2 Co and 3 Si; H to 1 Co", "H*": "H to 2 Co"}, "along_the_path": {"before": {"eV_against_the_top_on_the_structures_mesh": -0.58, "parting_Si5–H6_Å": 1.58, "bonded": "H to 1 Co"}, "top": {"eV_against_the_top_on_the_structures_mesh": 0.0, "parting_Si5–H6_Å": 2.35, "bonded": "Si to 1 Co and 1 Si; H to 1 Co"}, "after": {"eV_against_the_top_on_the_structures_mesh": -0.03, "parting_Si5–H6_Å": 2.67, "bonded": "Si to 1 Co and 1 Si; H to 2 Co"}}, "at_the_top": {"bonds_to_the_slab_Å": {"Si5–Co(s)": [2.39], "Si5–Si(s)": [2.88], "H6–Co(s)": [1.54]}, "own_bonds_Å": {"C1–H2": 1.1, "C1–H3": 1.1, "C1–H4": 1.1, "C1–Si5": 1.88, "Si5–H7": 1.49, "Si5–H8": 1.51}, "bader_charge_e": 0.05, "bader_charges_e": {"C1": -0.7, "H2": 0.03, "H3": 0.03, "H4": 0.02, "Si5": 2.13, "H6": -0.16, "H7": -0.64, "H8": -0.65}, "work_function_eV": {"the_layer_alone": 5.66, "with_it": 5.45}, "moment_of_the_cell_μB": 0.51, "wavenumbers_cm-1": "509i 93 158 173 209 225 238 369 556 652 673 693 854 896 957 1225 1396 1405 1738 2042 2176 2943 3028 3061", "to_the_nearest_spectators_Å": ["H8–Cl(l) 2.92", "H7–Cl(l) 2.93", "H2–Cl(l) 3.01"], "structure_Å": "C1 0.00 0.00 2.78; H2 0.55 0.92 2.57; H3 0.71 -0.83 2.85; H4 -0.52 0.11 3.75; Si5 -1.37 -0.32 1.53; H6 0.38 -0.78 0.03; H7 -2.20 -1.46 2.01; H8 -2.28 0.87 1.71; Si(s) -2.99 0.41 -0.73; Co(s) -0.91 -0.62 -0.80; Cl(l) -4.29 2.96 1.36; Cl(l) -3.61 -3.96 1.39; Cl(l) 2.09 3.21 1.37"}}, "notes": ["SiH3CH3* is bound differently on the clean face (Si to 1 Co and 1 Si; H to 1 Si; H to 1 Co), so the two faces' values are of unlike states.", "In RPBE the reactant lies above the free molecule at this structure, so barriers and rates from that state mean little there."], "doubts": ["Some of these results are doubtful; see the notes after them."], "notes_on_the_results": {"doubts": ["SiH3CH3*, with the layer, moves an atom of the slab by about 1.15 Å, so it doesn't simply lie on the face as that was cut.", "On PET-MAD 10 of 40 starts of SiH3CH3* on the clean face broke up, so it may split as it lands. Its state is only the lowest that stayed whole.", "SiH2CH3*, with the layer, moves an atom of the slab by about 1.14 Å, so it doesn't simply lie on the face as that was cut.", "H*, with the layer, moves an atom of the slab by about 1.17 Å, so it doesn't simply lie on the face as that was cut.", "The top, with the layer, moves an atom of the slab by about 1.22 Å, so it doesn't simply lie on the face as that was cut.", "The top has a moment, but r²SCAN+rVV10 would make the whole slab a magnet. So that method ran without spin, and its energy includes rev-vdW-DF2's change with spin, of -0.01 eV."]}, "run_times": ["a search for a fragment's layers with the learned potential PET-MAD (114 atoms): 3,923 s on 16 vCPUs (AMD EPYC).", "anneals by molecular dynamics, and relaxations with a learned potential, and not DFT (106 atoms): 85 s on one shared H100.", "relaxations with a learned potential, and not DFT (106 atoms): 1 s on one shared H100.", "rev-vdW-DF2 relaxation of a slab in our DFT code, 5 runs (106 atoms): 100 to 143 s each on 16 vCPUs (AMD EPYC).", "rev-vdW-DF2 single point on a slab in our DFT code, with a search for lower electronic states, 4 runs (106 to 114 atoms): 36 to 694 s each on 16 vCPUs (AMD EPYC).", "a search for a fragment's poses with the learned potential PET-MAD (104 atoms): 585 s on 16 vCPUs (AMD EPYC).", "a search for a step's saddles with the learned potential PET-MAD, 2 runs (104 to 114 atoms): 1,176 to 1,368 s each on 16 vCPUs (AMD EPYC).", "a search for a fragment's poses among spectators with the learned potential PET-MAD (114 atoms): 1,396 s on 16 vCPUs (AMD EPYC).", "rev-vdW-DF2 search for a saddle and its ends in our DFT code, with the learned potential PET-MAD choosing the steps (114 atoms): 827 s on 16 vCPUs (AMD EPYC).", "r²SCAN+rVV10 single point on a slab in our DFT code, with a search for lower electronic states, 2 runs (106 to 114 atoms): 188 to 261 s each on 16 vCPUs (AMD EPYC, Intel Xeon).", "optB88-vdW single point on a slab in our DFT code, with a search for lower electronic states (106 atoms): 56 s on 16 vCPUs (AMD EPYC).", "RPBE single point on a slab in our DFT code, with a search for lower electronic states (106 atoms): 47 s on 16 vCPUs (AMD EPYC).", "optB88-vdW single point on a slab in our DFT code, with a search for lower electronic states (114 atoms): 756 s on 32 vCPUs (AMD EPYC).", "RPBE single point on a slab in our DFT code, with a search for lower electronic states (114 atoms): 933 s on 32 vCPUs (Intel Xeon).", "rev-vdW-DF2 force constants of an adsorbate by finite differences in our DFT code, 2 runs (114 atoms): 375 to 426 s each on 16 vCPUs (AMD EPYC)."]}